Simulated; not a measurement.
{"formula": "LiFePO4", "space_group": "Pnma", "property": "relaxed structure and ground state", "method": {"name": "r²SCAN+D4", "program": "dft", "in_general": "The crystal is relaxed with density functional theory in a plane-wave PAW code, using r²SCAN+D4, with spin. That is r²SCAN, a meta-GGA functional, with the D4 correction for dispersion forces. DFT starts from a learned potential's guess (PET-MAD or PET-OMat) where that lies near the starting structure, and from the starting structure too where the guess goes far. A few collinear magnetic orders are tried wherever a moment survives, and the relaxation keeps the starting symmetry unless such an order lowers it. All this is at 0 K, for perfectly ordered crystals, without zero-point energy, spin–orbit coupling or a Hubbard U. D4 adds an attraction between pairs of atoms, whose strength goes by their elements, their numbers of neighbours and their estimated charges, and a term for triples. For many elements the pairs' strength can change abruptly with the number of neighbours, which put steps of up to 40 meV per atom in the energies of their measured crystals as we scaled the cells. Such steps turned up with Be, Na, Mg, K, Ca, Cr, Mn, Fe, Co, Ni, Rb, Sr, Tc, Ru, Pd, In, Sn, Cs, Ba, Eu, Re, Os, Tl and Pb, though seldom with some of them. Smaller ones, of up to about 7 meV per atom, also turned up with some of the other elements, most often Mo and W."}, "notes": ["The dispersion term of r²SCAN+D4 can change abruptly with an atom's number of neighbours. As we scaled measured crystals' cells, this put steps of up to 39 meV per atom in the energies of some with Fe. We didn't check this crystal or its elements' references for such a step. One could make its cell and energy wrong."], "values": {"volume_Å3_per_atom": 10.18, "density_g_per_cm3": 3.68, "formation_energy_eV_per_atom": -2.261, "band_gap_eV": 1.35, "least_direct_gap_eV": 1.36, "magnetic_order": "antiferromagnetic", "net_spin_moment_μB_per_formula_unit": 0.0, "largest_atomic_spin_moment_μB": 3.39}, "structure": {"cell": {"a": 10.244, "b": 5.973, "c": 4.656}, "sites": [["Li", "4a", 0, 0, 0], ["Fe", "4c", 0.2187, 0.25, 0.4714], ["P", "4c", 0.4062, 0.25, 0.9188], ["O", "4c", 0.0446, 0.25, 0.7104], ["O", "4c", 0.4059, 0.25, 0.2457], ["O", "8d", 0.1657, 0.5451, 0.2858]], "relaxed_in": "r²SCAN+D4", "starting_structure": "a measured one from the Crystallography Open Database", "before_relaxation": {"space_group": "Pnma", "cell": {"a": 10.336, "b": 6.006, "c": 4.693}, "sites": [["Li", "4a", 0, 0, 0], ["Fe", "4c", 0.2178, 0.25, 0.4749], ["P", "4c", 0.4051, 0.25, 0.9184], ["O", "4c", 0.0426, 0.25, 0.7055], ["O", "4c", 0.4029, 0.25, 0.2431], ["O", "8d", 0.1657, 0.5468, 0.285]]}}, "measured": ["Measured at 293 K: a = 10.336 Å, b = 6.006 Å and c = 4.693 Å (Janssen et al., Chemistry of Materials, 2013; COD 4001845). The relaxed volume is 2.2% smaller. In the measured cell, the relaxed fractional coordinates put every atom within 0.04 Å of its measured place."], "notes_on_the_results": {"notes": ["Relaxed LiFePO₄: space group Pnma, 28 atoms in the primitive cell, 10.18 Å³ per atom, 3.68 g/cm³", "Neighbours: Li has 6 O (2 at 2.06, 2 at 2.14 and 2 at 2.17 Å) [LiO₆ octahedron, angles 72 to 108°]. Fe has 6 O at 2.04 to 2.25 Å [FeO₆ octahedron, uneven bonds, angles 66 to 120°]. P has 4 O (1 at 1.52, 1 at 1.54 and 2 at 1.56 Å). O1 has 1 P at 1.54 Å, 2 Li at 2.06 Å and 1 Fe at 2.10 Å. O2 has 1 P at 1.52 Å, 2 Li at 2.14 Å and 1 Fe at 2.19 Å. O3 has 1 P at 1.56 Å, 2 Fe at 2.04 and 2.25 Å and 1 Li at 2.17 Å. The shortest Li–Li distance is 2.99 Å, Li–Fe 3.25 Å and Fe–Fe 3.84 Å.", "Formation energy: −2.261 eV per atom, from bcc Li (space group Im-3m), ferromagnetic bcc Fe (space group Im-3m), black P (space group Cmce; measured enthalpies usually start from red P or else from white P, which lies higher) and O₂ molecules.", "Magnetism: antiferromagnetic, with no net moment. Spins are opposed in all of the Fe–Fe pairs at 3.84 Å and in none at 4.66 Å. The spins form alternating (010) layers, 3.0 Å apart. The moments within atomic spheres, whose radii are about 0.4 of each atom's shortest bond and so grow with it, are Fe ±3.39 μB.", "This is the lowest state found from 14 collinear starts. On the structure relaxed from parallel spins, rougher runs with fewer k-points give the states these energies in meV per Fe, by the share of Fe–Fe pairs that are opposed: this order (all at 3.84 Å, all at 5.39 Å and none at 5.52 Å), −21; all at 3.84 Å, none at 5.39 Å and all at 5.52 Å, −16.4; half at 3.84 Å, half at 5.39 Å and none at 5.52 Å, −14.3; half at 3.84 Å, half at 5.39 Å and half at 5.52 Å, −14.1; parallel, 0. With the full k-points, and relaxed only where that promised a gain, this state lies 21 meV per Fe below parallel spins. Relaxing this order promised next to no gain, so its structure is the one to which the parallel start relaxed. The list leaves out further states, from −14.0 up.", "Band gap (r²SCAN+D4): 1.35 eV, indirect, from the zone-boundary point k = (0, 0.5, 0.5) to Γ. The least direct gap is 1.36 eV, at the zone-boundary point k = (0, 0.5, 0.5). Here k is in the reciprocal axes of the conventional cell."]}, "run_times": {"this_calculation": ["The learned potential PET-OMat, first guess at the structure, which DFT may not use (28 atoms): 9 s on 4 vCPUs (Intel Xeon).", "r²SCAN+D4 single point, 11 runs (28 atoms): from 8 s (24 k-points, light settings) to 77 s (24 k-points, spin-polarised, light settings) on 4 vCPUs, summing to 6.4 min.", "r²SCAN+D4 single point, 10 runs (spin-polarised): from 11 s (56 atoms, 12 k-points, light settings) to 88 s (28 atoms, 140 k-points) on 16 vCPUs, summing to 5.2 min.", "r²SCAN+D4 relaxation (28 atoms, 36 k-points, spin-polarised, 9 steps): 2.7 min on 16 vCPUs (Intel Xeon).", "r²SCAN+D4 single point with band energies, 2 runs (28 atoms, 140 k-points, spin-polarised): 1.8 min (bands at 26 k-points) and 2.1 min (bands at 74 k-points) on 16 vCPUs (Intel Xeon).", "Together these used 3.6 vCPU-hours."]}}